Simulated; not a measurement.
{"formula": "Sc6SbP2S3", "space_group": "C2/m", "property": "optical response and colour of a metal", "method": {"name": "r²SCAN", "program": "dft", "known_error": "In our tests on 21 metals, its reflectance near 633 nm missed the measured one by 4 percentage points in the median, but by 19 to 28 in copper, TiN and AuAl₂, and in an earlier test by 38 in VN."}, "notes": ["The spectrum is that of independent particles, without local fields or spin–orbit coupling. The free electrons' damping isn't calculated, but taken as 0.1 eV. The transitions between bands are smeared by 0.1 eV, and their lifetimes, which would smooth peaks and dips, are left out.", "A reflectance is a flat surface's at normal incidence, and the colour is that of its mirror reflection in daylight. They and ε are means over polarisations. The film is free-standing and has that mean ε, and the sunlight is AM1.5G. The sphere is far smaller than the wavelength, and a value for a range is a mean over photon energy.", "The lowest plasmon is taken as the first energy at which ε₁ rises through zero with an ε₂ under 2, or under 5 if that zero is sharp. The strongest peak of energy loss can lie far higher. Over 8 eV ε₁ often grazes zero, so the plasmon can be many eV wide, and another zero could have counted. Its energy hasn't been tested against measurement."], "values": {"unscreened_plasma_energy_of_free_electrons_eV": 3.65, "least_unscreened_plasma_energy_over_polarisations_eV": 2.8, "polarisation_of_plasmon_and_onset": "in the direction in which the crystal conducts best", "lowest_plasmon_eV": 18.21, "interband_onset_eV": null, "reflectance_percent": {"450 nm": 32, "550 nm": 31, "633 nm": 29, "650 nm": 28}, "permittivity_at_633_nm": {"ε1": 4.5, "ε2": 6.5}, "interband_ε2": {"0.5 eV": 44, "0.75 eV": 16, "1 eV": 6.5, "1.25 eV": 5.5, "1.5 eV": 5.1, "2 eV": 6.4, "3 eV": 8.8, "5 eV": 7.4}, "colour_CIELAB": {"L*": 62, "a*": -1, "b*": -3, "C*": 3}, "sunlight_absorbed_by_an_opaque_piece_percent": 57, "daylight_through_a_10_nm_film_percent": 49, "width_of_hyperbolic_range_eV": 0.0, "absorption_of_a_small_sphere_in_water_um2_per_um3": {"400 to 700 nm": 15, "700 to 1350 nm": 16}, "mean_interband_ε2_from_800_to_2500_nm": 13}, "structure": {"cell": {"a": 16.542, "b": 3.78, "c": 7.637, "beta": 103.09}, "sites": [["Sc", "4i", 0.1708, 0, 0.5784], ["Sc", "4i", 0.175, 0, 0.1014], ["Sc", "4i", 0.4957, 0, 0.7264], ["Sb", "2a", 0, 0, 0], ["P", "4i", 0.3324, 0, 0.6638], ["S", "2c", 0, 0, 0.5], ["S", "4i", 0.3352, 0, 0.1668]], "relaxed_in": "r²SCAN", "starting_structure": "a calculated one from the Alexandria database"}, "ground_state": {"method": "r²SCAN", "program": "dft", "energy_above_hull_meV_per_atom": 52, "magnetic_order": "none"}, "notes_on_the_results": {"notes": ["The free electrons' plasma energy is 3.65 eV (4.2 along a, 3.8 along b and 2.8 perpendicular to the ab plane). The plasmon is given for light polarised in the direction in which the crystal conducts best. That polarisation's ε₁ first rises through zero at 1.46 eV, but with an ε₂ of 3.8 that is too damped to count as a plasmon. With such a loss a zero counts only if its width is under a fifth of its energy, and this one's width is 0.38 eV. The lowest zero that is sharp, or has little loss, is the plasmon at 18.21 eV.", "Up to 8 eV, the mean ε₂ of the transitions between bands has a local peak of 8.9 at 3.0 eV. For light polarised in the direction in which the crystal conducts best, the ε₂ of the transitions between bands is already over 1 at 0.3 eV, the lowest energy that is looked at, so no onset is given. A clear window, in which it stays under 1 just above the plasmon, is looked for only where the plasmon lies under 5 eV.", "At 633 nm, by axis, ε is 3.1 + 8.5i along c, 4.3 + 4.9i along b and 6.0 + 6.2i perpendicular to the bc plane. Depending on the polarisation, the reflectance runs from 24 to 34%, a contrast of 11 points by the unrounded values.", "Between 0.5 and 5 eV, a small sphere of it in water absorbs with its most prominent peak at 1.33 eV, where its cross-section for each volume is 26 μm² per μm³ and ε is −2.5 + 4.2i for the polarisation that absorbs most. By 5 eV that cross-section has risen further, to 43. The sphere's plasmon needs ε₁ near −3.5 and a small ε₂.", "From 5.82 eV to 6.67 eV, ε₁ is negative for one polarisation and positive for another, and that is the widest of several such stretches. But to count as hyperbolic it has to be larger in size than ε₂ in both, and no such range is 0.05 eV wide. Within that stretch it comes nearest at 6.04 eV, where ε is −0.85 + 7.0i along b and 1.3 + 6.6i at 35° from a."]}, "run_times": {"this_property": ["r²SCAN single point with independent-particle optics (12 atoms, 288 k-points, 144-point k-mesh for the optics, 154 bands, k·p interpolation between the k-points): 55 s on 16 vCPUs (AMD EPYC)."]}}